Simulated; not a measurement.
{"formula": "La3Ag2Ga9", "space_group": "Immm", "property": "electric field gradients and quadrupole couplings", "method": {"name": "r²SCAN", "program": "dft", "known_error": "In our tests on 74 crystals, 83 quadrupole couplings of various elements lay typically 10% from the measured ones, and within 25% four times in five, though small ones can be far off."}, "notes": ["The gradients are for atoms at rest. Vzz is the tensor's principal value of largest size. A coupling is the size of eQVzz/h, for the isotope's tabulated quadrupole moment Q (Stone, IAEA, INDC(NDS)-0833, 2021). A site's number counts its element's sites in the structure's order."], "caution": "Some of these results are doubtful; see the notes after them.", "values": {"sites": {"La1": {"Vzz_1e21_V_per_m2": -1.95, "asymmetry": 0.25, "isotope": "139La", "quadrupole_coupling_size_MHz": 9.69, "highest_NQR_line_MHz": 2.06}, "La2": {"Vzz_1e21_V_per_m2": 6.91, "asymmetry": 0.05, "isotope": "139La", "quadrupole_coupling_size_MHz": 34.4, "highest_NQR_line_MHz": 7.38}, "Ag": {"Vzz_1e21_V_per_m2": 2.65, "asymmetry": 0.13}, "Ga1": {"Vzz_1e21_V_per_m2": 6.44, "asymmetry": 0.14, "Vzz_axis": "along b", "isotope": "69Ga", "quadrupole_coupling_size_MHz": 26.6, "highest_NQR_line_MHz": 13.4}, "Ga2": {"Vzz_1e21_V_per_m2": -4.86, "asymmetry": 0.92, "Vzz_axis": "at 61° to its shortest bond (to Ga)", "isotope": "69Ga", "quadrupole_coupling_size_MHz": 20.1, "highest_NQR_line_MHz": 11.4}, "Ga3": {"Vzz_1e21_V_per_m2": 1.67, "asymmetry": 0.62, "Vzz_axis": "at 21° to its shortest bond (to Ga)", "isotope": "69Ga", "quadrupole_coupling_size_MHz": 6.92, "highest_NQR_line_MHz": 3.67}}}, "structure": {"cell": {"a": 4.415, "b": 9.86, "c": 13.242}, "sites": [["La", "2a", 0, 0, 0], ["La", "4i", 0, 0, 0.3175], ["Ag", "4h", 0, 0.2231, 0.5], ["Ga", "2d", 0.5, 0, 0.5], ["Ga", "8l", 0, 0.2703, 0.1416], ["Ga", "8l", 0, 0.3703, 0.3315]], "relaxed_in": "r²SCAN", "starting_structure": "a calculated one from the Alexandria database"}, "ground_state": {"method": "r²SCAN", "program": "dft", "energy_above_hull_meV_per_atom": 53, "magnetic_order": "none"}, "notes_on_the_results": {"notes": ["By Löwdin's projections, Ga1's p orbital along the axis of Vzz holds 0.60 electrons, and the two across it 0.77 each on average; Ga2's p orbital along the axis of Vzz holds 0.77 electrons, and the two across it 0.70 each on average; Ga3's p orbital along the axis of Vzz holds 0.72 electrons, and the two across it 0.77 each on average. These counts move charge from anions to cations, so they compare only between sites with like neighbours, and to about 0.03 electron. In our tests an imbalance of under 0.2 electron followed the gradient poorly.", "At La1, La2 and Ag, a coarser mesh of k-points may change the gradient by up to a quarter, or by 0.04 × 10²¹ V/m² where it is small.", "Where the asymmetry is near 1, Vzz's sign and axis say little."]}, "run_times": {"this_property": ["r²SCAN single point with electric field gradients, 2 runs (14 atoms): 15 s (324 k-points) and 24 s (675 k-points) on 16 vCPUs (Intel Xeon).", "r²SCAN single point (14 atoms, 324 k-points): 12 s on 16 vCPUs (AMD EPYC).", "Together these used 14 vCPU-minutes."]}}